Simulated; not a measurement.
{"film": "amorphous In–Ga–Zn oxide (In:Ga:Zn = 2:3:1)", "defect": "one Cl in place of an O", "series": "Cl atoms in place of O in amorphous In–Ga–Zn oxide (In:Ga:Zn = 2:3:1), from site to site", "method": "Plane-wave PAW DFT in our DFT code, at the one k-point (¼, ¼, ¼) and at the film's own fixed lattice. r²SCAN found the structures, with the middle of a smooth cutoff at 330 eV in the searches and then at 540 eV. HSE06, DD-PBE0 and HISS are single points at those structures, at 510 eV. DD-PBE0 has 1/ε∞ = 0.282 of exact exchange, by the film's calculated ε∞, and HISS is a double range-separated hybrid. An even number of electrons was relaxed without spin, and then tested for a lower magnetic state in r²SCAN, but not in the hybrids. \"HSE06, relaxed\" is no single point, but has each structure converged again in HSE06. At each charge DFT relaxed starting structures about the site. Where a first round of those gave a form of the wanted sort, with an even number of electrons, a learned potential proposed more. The lowest form of that sort was taken, which needn't be the lowest in the cell. Where hops were searched, it then settled, step by step, into any lower minimum that it reaches with its charge kept, either over less than 0.2 eV or, if that minimum is no hop away, by a way no higher than its lowest hop. The film wasn't annealed about it. At +1 it's the ion Cl⁻ at the chosen O's site, or within 2.5 Å of it. At −1, r²SCAN searched for a form that traps two further electrons on metals, of which one lies within 4.2 Å of that site or of the ion. Where there is none, or the level (+1/−1) lies over the conduction edge, it's a shallow donor as far as this search shows, and any such trap is at most metastable. Its starts had the ion at or beside its site, so that form and level are for an ion that has had no time to diffuse away. Parting into a neutral vacancy and a distant ion is often lower, and is estimated apart, where both were calculated. That adds the vacancy's formation energy to that of the added ion that is its cell's lowest in r²SCAN, with no interaction or barrier. Charge 0 wasn't searched, since all three traps of one electron that we tested gave it to the band in a larger cell. A formation energy has the Fermi level at the same method's conduction edge, counts Cl from ½Cl₂ and O from ½O₂ at rest, and has Kumagai and Oba's correction for a charge's images. A level (q/q′) is the Fermi level at which those charges' lowest forms tie. Unless they say otherwise, levels are counted from the same method's conduction edge in the perfect cell, with its atoms at rest, so a positive one is in the band. The valence edge is that cell's highest filled level, and a level under it means that the holes would rather be in the band. Two charges' forms may lie at different places, and what is calculated from both then includes the energy of that move. The edges are from a 2×2×2 mesh through Γ. Electrons that spread over more than a quarter of the atoms are the band's, and give no value. Atoms' charges and spins, lengths and harmonic wavenumbers are r²SCAN's, the last with all but the defect's own atoms held. A free energy adds the ideal gases, those atoms' modes and an O₂'s spin states, less the chosen O's three modes for each O of the film that those atoms include or replace, and no other change in the film's vibrations or edges. To see whether the glass itself had relaxed, each of r²SCAN's forms was undone and relaxed, which can miss a gain. A form one hop away wasn't, and may include one. It's the end of a hop that was recorded, and others may end lower. In, Ga and Zn count as bonded to O, F or N within 2.65, 2.35 and 2.5 Å, and to Cl within 0.35 more. Two anions are bonded within 2.1 Å, or 2.3 with Cl. A metal's count of O leaves out an added O₂. Its bond to O is broken or made if it passes that length by 0.15 Å on both sides. Coordinates are in Å from the middle of the defect's anions, or from the O that has most of a lone hole, as are a form's distances to the chosen site and to other forms. The film's change leaves out any atom that is added or taken out, with its bonds.", "film's_making": "The film is modelled by 8 cubic, periodic and stoichiometric cells of 174 atoms, with no surface and no hydrogen of their own. A learned potential cooled each from a melt, at 10 K/ps from 1,900 to 700 K, at no pressure. r²SCAN relaxed the cells to zero pressure, though a cube keeps a shear stress of about 1 GPa, and aged them: it put a vacancy (neutral, and +2) or a proton at each O, or a hydride beside each metal atom, relaxed, undid that and relaxed again, and kept any form that was over 0.04 eV lower with no O–O or metal–metal bond. A wider search can still find lower ones. A sputtered or ALD film isn't made so, and its structure may differ.", "known_errors": "At 30 sites of ten such defects in three compositions, r²SCAN's search was repeated with up to twice the starts and other random shakes. Of their 55 forms, 51 kept their energy within 0.05 eV. The other four differed by 0.3 to 0.5 eV (20 to 35% of r²SCAN's mean gap), two each way, so a search can miss a lower form. The two that fell were among the five traps beside F or Cl, so the level (+1/−1) may well be too high, there by 0.15 eV. In cells four times as large, relaxed again in r²SCAN at the lower cutoff and with no new search, 55 formation energies moved by 0.13 eV, and 39 levels by 0.12 (root mean squares; both about 9% of that gap). Those of charged added O, of two holes and of two trapped electrons moved by up to 0.5. At the same structures, 16 r²SCAN levels differed in VASP by 0.04 eV, and 47 formation energies by 0.08 (root mean squares; 3 and 6% of that gap). At 15 sites this defect's formation energy at +1 was higher there, by 0.13 eV (9%) on average, for a reason that we haven't traced. From each method's conduction edge, 27 two-electron levels of added O, and of N, F or Cl in an O's place, lay on average 0.60 eV higher in r²SCAN than in the RPA with G₀W₀'s edge, and 0.42 higher in HSE06 (20 and 14% of G₀W₀'s gap). DD-PBE0's and HISS's differed from the RPA's by 2 and 4% of it (root mean squares).", "lab_check": "No energy or level of this defect in an amorphous film was compared with a measurement, so those and their trends with composition are unchecked. In crystals, the enthalpies of making ZnCl₂, GaCl₃ and InCl₃ from their metals' oxides and Cl₂, with O₂ given off, were compared with measured ones, at 298 K and with r²SCAN's harmonic modes. HSE06's were 0.06 eV off for each Cl (a root mean square; 25% of these small enthalpies), within our bar of 0.2 eV, r²SCAN's 28%, DD-PBE0's 24% and HISS's 9%. HSE06's changes between metals were off by 12% of the measured changes, within our bar of 50%. None has dispersion, which would lower these open crystals, so errors may cancel there. HSE06's gap of amorphous InGaZnO₄ is 21% under measured ones, and DD-PBE0's and HISS's are 8 to 9% over.", "cell": {"atoms": "In24 Ga36 Zn12 O102", "side_Å": 13.04, "film's_density_g/cm³": 5.81}, "site": "cell 4, site 168 (In2Ga), an O that was chosen at random, apart from its cell's others", "that_O_in_the_perfect_film": {"its_metals_(and_how_many_O_each_has)": "Ga at 1.83 Å (4 O), In at 2.01 Å (4 O), In at 2.33 Å (6 O)", "Bader_charge_e": -1.3, "electron's_potential_energy_over_the_mean_at_O_eV": 0.05, "atoms_within_3.5_Å_of_it_xyz": "O 0.00 0.00 0.00; Ga -0.40 -1.78 0.11; In 1.56 1.00 0.79; In -2.11 0.77 -0.62; O -2.02 -1.61 -0.70; Ga 0.75 1.17 -2.42; O -2.05 1.29 1.40; O 1.66 2.05 -1.03; O -1.09 1.32 -2.33; O 0.89 -2.82 -0.57; O -0.94 -2.09 1.96; Zn -1.82 -0.23 2.48; O 1.19 -0.54 -2.98; O 3.15 -0.08 1.50"}, "cell's_gap_eV": {"r²SCAN": 1.7, "HSE06": 2.83, "DD-PBE0": 3.84, "HISS": 3.78, "HSE06, relaxed": 2.9}, "calculated_static_permittivity_in_the_correction": 12.9, "charges": [{"charge": "+1", "starting_structures": "23", "it_is": "a chloride ion", "its_anions": [{"atom": "Cl", "its_metals_(and_how_many_O_each_has)": "Ga at 2.26 Å (3 O), In at 2.49 Å (4 O), In at 2.92 Å (5 O)", "Bader_charge_e": -0.67}], "from_the_chosen_site_Å": 0.48, "film's_change": {"furthest_move": "In by 0.91 Å", "move_over_0.5_Å": "1 In", "bonds_made": "1 In–O"}, "atoms_within_3.5_Å_xyz": "Cl 0.00 0.00 0.00; Ga -0.82 -2.09 -0.24; In 2.05 1.39 0.26; O -2.47 1.19 0.97; In -2.59 0.83 -1.07; O 1.39 2.14 -1.53; Zn -2.17 -0.30 2.09; O -1.32 -2.23 1.58; O -2.33 -1.64 -1.11; Ga 0.47 1.15 -2.85; O 0.55 -2.93 -0.98; O -1.37 1.21 -2.67; O 3.19 0.01 1.14; O 1.67 2.12 2.10; O -0.77 0.12 3.39", "its_own_atoms'_wavenumbers_cm⁻¹": [344, 181, 108], "formation_energy_eV": {"r²SCAN": 2.07, "HSE06": 2.39, "DD-PBE0": 2.79, "HISS": 2.82, "HSE06, relaxed": 2.43}, "of_which_the_images'_correction_in_r²SCAN_eV": 0.1, "to_add_for_a_free_energy_eV": {"against": "1 bar of Cl₂ and 0.2 bar of O₂", "100 °C": -0.05, "250 °C": -0.07}}, {"charge": "−1", "starting_structures": "48, of which 28 shared their charge with a band, or had no bond to hold it", "it_is": "a chloride ion, with two electrons trapped near it", "its_anions": [{"atom": "Cl", "its_metals_(and_how_many_O_each_has)": "In at 2.51 Å (5 O), In at 2.64 Å (5 O), Ga at 2.65 Å (3 O), In at 2.86 Å (3 O)", "Bader_charge_e": -0.68}], "trapped_electrons": {"of_the_highest_filled_level": "In with 3 O has 20% (and gains 0.60 e), Ga with 3 O has 18% (and gains 0.53 e)", "closest_of_those_metals": "In–Ga at 2.84 Å, against 3.47 in the perfect film"}, "from_the_chosen_site_Å": 3.1, "film's_change": {"furthest_move": "O by 0.78 Å", "move_over_0.5_Å": "1 O", "bonds_made": "1 In–O"}, "atoms_within_3.5_Å_xyz": "Cl 0.00 0.00 0.00; In 1.41 -1.63 1.28; In -1.36 0.27 2.25; Ga -2.16 0.45 -1.47; Ga 2.38 0.73 -1.07; In -0.49 2.68 -0.88; O 2.80 -0.61 0.13; O -2.87 -0.09 0.36; O -0.48 -1.71 2.33; O -1.36 -0.87 -2.46; O 1.71 2.37 -0.44; O 0.56 1.19 2.68; O 0.23 -2.96 -0.39; O 1.62 0.45 -2.70; Zn -1.08 -3.08 1.06; Zn -0.75 -2.64 -2.14", "its_own_atoms'_wavenumbers_cm⁻¹": [290, 232, 179], "trapped_electrons'_Kohn–Sham_level_from_the_conduction_edge_eV": {"r²SCAN": -0.9, "HSE06": -1.54, "DD-PBE0": -2.45, "HISS": -2.12, "HSE06, relaxed": -1.58}, "formation_energy_eV": {"r²SCAN": 2.48, "HSE06": 2.46, "DD-PBE0": 2.06, "HISS": 2.43, "HSE06, relaxed": 2.42}, "of_which_the_images'_correction_in_r²SCAN_eV": 0.11, "to_add_for_a_free_energy_eV": {"against": "1 bar of Cl₂ and 0.2 bar of O₂", "100 °C": -0.03}}], "between_the_charges'_forms_in_r²SCAN_Å": {"+1 and −1": 2.8}, "levels_from_the_conduction_edge_eV": {"(+1/−1)": {"r²SCAN": 0.21, "HSE06": 0.03, "DD-PBE0": -0.37, "HISS": -0.2, "HSE06, relaxed": -0.01}}, "stablest_of_these_charges_at_the_conduction_edge,_before_any_hop": {"r²SCAN": "+1", "HSE06": "+1", "DD-PBE0": "−1", "HISS": "−1", "HSE06, relaxed": "−1"}, "those_methods_agree_on_it": false, "formation_energy_of_this_site's_bare_vacancy,_before_any_settling_elsewhere,_by_charge_eV": {"+2": {"r²SCAN": 4.3, "HSE06": 4.53, "DD-PBE0": 5.42, "HISS": 5.49, "HSE06, relaxed": 4.57}, "0": {"r²SCAN": 2.84, "HSE06": 2.63, "DD-PBE0": 2.69, "HISS": 3.02, "HSE06, relaxed": 2.63}}, "energy_of_filling_it_from_½Cl₂,_with_electrons_at_the_conduction_edge_eV": {"from charge 0 to +1": {"r²SCAN": -0.77, "HSE06": -0.24, "DD-PBE0": 0.1, "HISS": -0.2, "HSE06, relaxed": -0.2}, "from charge +2 to +1": {"r²SCAN": -2.23, "HSE06": -2.14, "DD-PBE0": -2.63, "HISS": -2.66, "HSE06, relaxed": -2.14}}, "if_it_parts_into_that_vacancy_and_a_distant_ion": {"added_ions_compared_in_this_cell": 1, "formation_energy_of_the_lowest_at_−1_eV": {"r²SCAN": -1.17, "HSE06": -0.95, "DD-PBE0": -1.43, "HISS": -1.45, "HSE06, relaxed": -0.98}, "its_sum_with_the_neutral_vacancy's_eV": {"r²SCAN": 1.67, "HSE06": 1.67, "DD-PBE0": 1.26, "HISS": 1.57, "HSE06, relaxed": 1.65}, "that_sum_over_the_searched_form_at_−1_eV": {"r²SCAN": -0.81, "HSE06": -0.78, "DD-PBE0": -0.8, "HISS": -0.86, "HSE06, relaxed": -0.77}, "level_(+1/−1)_with_that_sum,_from_the_conduction_edge_eV": {"r²SCAN": -0.2, "HSE06": -0.36, "DD-PBE0": -0.77, "HISS": -0.63, "HSE06, relaxed": -0.39}}, "notes": ["At charge −1 the ion lies 3.1 Å from its site, so that form may be better seen as an added ion near a neutral vacancy.", "In r²SCAN and HSE06 it's a shallow donor here, unless the ion can leave its site behind, and this form at −1 is at most metastable."], "note_on_the_runs": "A run of rough relaxations has up to four, with the time of all and the steps of the longest.", "run_times": ["rough r²SCAN relaxations of a search, in our DFT code, 29 runs (174 atoms): 127 to 2,302 s each on 4 vCPUs (AMD EPYC, Intel Xeon).", "relaxations with a learned potential, and not DFT (174 atoms): 7 s on one shared H100.", "r²SCAN relaxation and single point, in our DFT code, 2 runs (174 atoms): 250 to 268 s each on 8 vCPUs (AMD EPYC).", "single points in HSE06, DD-PBE0, HISS, with the search for lower states, in our DFT code, 2 runs (174 atoms): 52 to 56 s each on one H100.", "HSE06 relaxation and single point, in our DFT code, 2 runs (174 atoms): 24 to 26 s each on one H100.", "r²SCAN force constants by finite differences, in our DFT code, 3 runs (174 atoms): 239 to 457 s each on 8 vCPUs (AMD EPYC, Intel Xeon).", "the molecule Cl₂ in each method, with its modes, in our DFT code (2 atoms): 702 s on 8 vCPUs (Intel Xeon).", "the molecule O₂ in each method, in our DFT code (2 atoms): 42 s on one H200.", "rough r²SCAN relaxations of a search, in our DFT code (174 atoms): 9 s on one H200.", "r²SCAN relaxation and single point, in our DFT code (174 atoms): 19 s on one H200.", "single points in HSE06, DD-PBE0, HISS, with the search for lower states, in our DFT code (174 atoms): 41 s on one H200.", "HSE06 relaxation and single point, in our DFT code (174 atoms): 30 s on one H200.", "single points in r²SCAN, HSE06, DD-PBE0, HISS, with the search for lower states, in our DFT code (174 atoms): 136 s on one H200.", "single points in HSE06, with the search for lower states, in our DFT code (174 atoms): 39 s on one H200."]}